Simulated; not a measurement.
{"formula": "Ca2YPaN4", "space_group": "P2/m", "property": "Bader charges", "method": {"name": "r²SCAN, with Bader's analysis of the density", "program": "our DFT code", "known_error": "In our tests on over 100 crystals, our DFT code's and VASP's mean charges of an element differed by 0.01 e in the median, and by about 0.3 e at most, in perchlorates, where our DFT code's match a calculation with all the electrons."}, "notes": ["A Bader charge is not an oxidation state: in a salt it's usually smaller, and in an alloy it also counts how the atoms share the space.", "Our own script averages the atoms' charges, and gives any maximum of the density on a bond between two like atoms of a non-metal or metalloid to those atoms.", "The values leave out spin–orbit coupling.", "The remaining notes are on the crystal's structure and ground state.", "Few compounds of Pa have been made, so a missing competing phase is likelier than usual.", "The gap in r²SCAN is typically 20 to 30% too narrow, by our tests.", "With spin–orbit coupling a gap in r²SCAN is usually too narrow, so it needn't be nearer the real one than the gap without."], "structure": {"cell": {"a": 6.028, "b": 3.54, "c": 6.029, "beta": 109.02}, "sites": [["Ca", "1a", 0, 0, 0], ["Ca", "1e", 0.5, 0.5, 0], ["Y", "1f", 0, 0.5, 0.5], ["Pa", "1g", 0.5, 0, 0.5], ["N", "2m", 0.2573, 0, 0.7187], ["N", "2n", 0.2694, 0.5, 0.2797]], "relaxed_in": "r²SCAN", "starting_structure": "a calculated one from the Alexandria database"}, "values": {"mean_charges_e": {"Ca": 1.46, "Y": 1.99, "Pa": 2.46, "N": -1.84}, "mean_basin_volumes_Å3": {"Ca": 12.5, "Y": 13.1, "Pa": 16.6, "N": 16.7}}, "ground_state": {"method": "r²SCAN", "program": "our DFT code", "energy_above_hull_meV_per_atom": 11, "magnetic_order": "none"}, "run_times": {"this_property": ["Our DFT code, r²SCAN single point with Bader charges (8 atoms, 324 k-points): 32 s on 4 vCPUs (Intel Xeon)."]}}